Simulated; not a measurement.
{"material": "amorphous SiO₂/largely crystalline HfO₂ with an oxide layer of 50% Ga and 50% Ti", "family": "dipole layers between amorphous silica and largely crystalline hafnia", "design": {"dopant": "Ga", "codopant": "Ti", "share": 50}, "added_cations_1e14_per_cm2": {"Ga": 3.63, "Ti": 3.63}, "method": "Learned potentials made this structure. NEP89 quenched the two films, and PET-MAD relaxed them, and then, with every mass set to 25 u, melted the middle of the stack at 5000 K, held it at 3200 K for 4.5 ps, cooled it to 1400 K in 9 ps and then to 100 K, and relaxed it. r²SCAN at 500 eV (PAW, Γ point, dipole correction) then relaxed it for up to 12 steps, towards 0.12 eV/Å. Atoms tagged 0 stayed where the potentials put them, and those tagged 2 moved as one body. The undoped stacks' and crystalline oxides' values were calculated beforehand in the DFT code, with the same PAW files. A threshold shift is the vacuum step of a blank, which is the same stack with a layer of HfO₂, less this stack's.", "check_against_measurements": "This method missed its check: for six elements, differences between mean shifts were 0.32 V off, where 0.25 was allowed and predicting no change gives 0.44. That supports a large change's direction, and not its size. The other quantities are unchecked. No measured shift was compared for Ga. Measured with Ti alone, in other stacks: about +0.25 V for 1 nm of its oxide (Maeng et al., Applied Physics Letters 96, 082905, 2010).", "limits": "There is no silicon channel, gate metal or fixed charge, and the layer was put at the interface by hand. The potentials have no explicit long-range electrostatics. PET-MAD's energies favour large dipoles more than r²SCAN's do, so it probably exaggerates differences between layers. The slab's free faces can set its gap. The melt's height is fixed by an assumed volume for each oxide, which the added thickness mostly repeats.", "note": "This is one small glass. Its step scatters from glass to glass by 0.6 to 1.2 V, depending on the layer, so only the mean of many is a prediction. A state's shares are as the DFT code divides it among the atoms, and another division would give other shares.", "zero_of_the_shifts": "The blank only adds HfO₂ to HfO₂, which should shift nothing, yet its vacuum step lies 0.26 ± 0.05 V from that of the stack with no layer, for an unknown cause. So the zero of these shifts is unsure by about that much, and those from the blank were mostly more negative than the measured ones.", "threshold_shift_of_all_cells_V": {"mean": 0.102, "standard_error": 0.063, "cells": 127, "mean_from_the_stack_with_no_layer": 0.364}, "left_out_of_the_mean_because": "the gap was under 0.2 eV", "r2SCAN": {"vacuum_step_hafnia_less_silica_eV": -3.712, "slab_gap_eV": 0.04, "highest_filled_state_shares": {"Si": 0.04, "O": 0.94, "Hf": 0.0, "Ti": 0.01, "Ga": 0.0}, "lowest_empty_state_shares": {"Si": 0.01, "O": 0.22, "Hf": 0.06, "Ti": 0.7, "Ga": 0.01}, "threshold_shift_V": 1.871, "largest_force_left_eV_per_angstrom": 0.075, "dopants": {"Ga": {"effective_coordination_number": 3.95, "oxygen_bond_angstrom": 1.851, "share_of_its_oxygens_on_Si": 0.23, "share_of_its_oxygens_on_Hf": 0.62}, "Ti": {"effective_coordination_number": 3.98, "oxygen_bond_angstrom": 1.833, "share_of_its_oxygens_on_Si": 0.5, "share_of_its_oxygens_on_Hf": 0.38}}, "Si_O_Si_bridges": 41, "oxygens_on_one_Si": 14, "O_O_bonds": 0}, "structure_from_the_learned_potentials": {"cell_angstrom": [10.5, 10.5, 29.0], "elements": "Si O O O O Si Si O O O Si O Si O O Si Si O Si Si O O O O O O O Si O O Si O O O O O O O Si O Si Si O O Si O Si O O O O Si O O O O Si O O O Si O O Si O O Si O O Si Si Si O O O O Hf O O Hf Hf O O O O O Hf O O O O O Hf O O O Hf O O O O O O Hf O O Hf Hf Hf O O O O O Hf O O Hf Hf Hf O O Hf O O Hf O O O O Hf Hf O O Hf O Hf O Hf Hf O Hf Hf O O O O O O O Ti O Ti O Ga Ga O O Ga Ti O O Ti Ga O O", "tags": "1111101001001000110101010100110100111100100110101001001000011110010110111121112112111211121211222122111121221212211111122222212121221122221222221111111111111111111111", "positions_angstrom": [[8.318, 6.19, 13.057], [3.038, 9.853, 14.772], [0.788, 9.327, 12.351], [0.466, 3.701, 12.42], [4.47, 7.435, 11.976], [1.683, 9.349, 6.123], [7.667, 5.689, 10.133], [3.358, 4.165, 8.719], [4.925, 0.256, 5.881], [8.59, 5.724, 11.524], [9.61, 0.079, 6.308], [5.833, 0.377, 8.348], [3.409, 1.159, 11.407], [0.012, 7.313, 9.0], [5.95, 8.423, 5.552], [5.747, 9.278, 8.618], [7.684, 2.819, 10.046], [9.639, 2.87, 16.529], [7.364, 8.308, 6.396], [5.473, 3.153, 12.11], [2.105, 6.207, 7.967], [0.833, 6.396, 12.581], [8.967, 1.576, 6.13], [6.812, 5.984, 13.536], [4.511, 8.769, 7.672], [5.665, 9.076, 10.234], [7.072, 8.589, 7.979], [4.584, 9.181, 6.078], [9.001, 3.06, 10.931], [1.934, 1.267, 12.029], [1.116, 0.447, 8.428], [4.346, 2.017, 12.386], [8.209, 4.13, 6.82], [3.106, 8.949, 5.4], [8.911, 7.718, 13.308], [4.933, 4.61, 11.523], [6.531, 2.323, 11.133], [5.295, 9.593, 13.045], [8.014, 2.541, 7.052], [8.266, 6.064, 8.72], [4.616, 9.995, 14.447], [0.682, 6.831, 7.595], [0.907, 7.991, 6.517], [9.977, 1.029, 11.999], [4.78, 8.994, 11.597], [1.533, 2.036, 8.413], [9.751, 2.615, 12.272], [8.243, 2.182, 8.624], [1.79, 5.066, 10.583], [2.145, 10.183, 7.435], [6.48, 2.259, 6.644], [0.796, 0.23, 11.534], [10.131, 0.107, 7.865], [10.202, 5.732, 6.939], [5.906, 3.522, 13.636], [7.892, 6.78, 6.226], [8.597, 5.654, 7.17], [3.987, 2.076, 7.453], [8.492, 9.428, 5.988], [6.418, 6.596, 10.559], [1.466, 4.947, 12.152], [3.92, 6.381, 9.79], [7.051, 4.256, 9.74], [5.31, 1.259, 7.085], [0.48, 10.253, 5.429], [3.585, 1.848, 9.982], [3.064, 2.584, 8.652], [1.042, 10.457, 9.972], [2.653, 4.701, 13.245], [2.675, 5.5, 9.286], [4.935, 6.171, 11.018], [5.709, 7.621, 16.164], [7.819, 0.518, 15.658], [2.086, 2.918, 17.666], [2.021, 9.201, 21.786], [5.125, 7.707, 17.706], [3.808, 9.252, 18.316], [0.514, 0.163, 15.959], [9.019, 9.201, 21.784], [9.044, 9.325, 19.149], [1.826, 6.874, 19.482], [3.771, 8.875, 23.599], [5.514, 5.092, 18.049], [2.669, 0.38, 17.576], [7.727, 7.752, 19.261], [2.017, 1.228, 21.584], [9.16, 7.064, 15.937], [0.4, 5.3, 19.906], [3.817, 5.336, 19.888], [5.52, 3.95, 21.785], [9.64, 5.912, 17.44], [9.021, 3.953, 21.788], [5.462, 6.57, 19.481], [2.204, 2.226, 14.769], [3.77, 1.182, 23.539], [0.269, 6.434, 23.549], [3.772, 10.314, 22.068], [4.982, 6.478, 15.341], [7.27, 6.433, 23.544], [2.021, 3.953, 21.783], [9.011, 3.958, 18.793], [7.407, 10.498, 19.994], [3.761, 0.062, 19.908], [5.686, 1.258, 19.453], [0.273, 3.623, 23.598], [7.167, 5.334, 19.9], [5.52, 7.729, 23.175], [0.269, 10.316, 22.069], [0.409, 4.124, 17.867], [7.269, 3.623, 23.6], [8.949, 0.711, 18.111], [0.269, 8.877, 23.598], [9.018, 1.229, 21.588], [5.537, 10.358, 17.955], [3.64, 4.216, 18.043], [2.034, 8.301, 17.806], [0.487, 2.619, 19.443], [7.13, 3.918, 17.998], [9.036, 6.194, 19.483], [9.019, 7.729, 23.175], [9.021, 6.48, 21.59], [3.771, 6.433, 23.547], [5.519, 2.478, 23.174], [5.518, 1.228, 21.588], [0.27, 1.183, 23.541], [2.209, 1.518, 19.271], [7.268, 8.874, 23.599], [10.452, 7.784, 19.574], [5.518, 6.476, 21.591], [7.148, 2.614, 19.687], [9.02, 2.478, 23.174], [2.019, 7.73, 23.178], [0.083, 0.053, 19.958], [0.873, 4.51, 15.668], [0.27, 5.068, 22.075], [5.521, 9.2, 21.782], [3.771, 5.067, 22.073], [7.271, 1.182, 23.545], [9.116, 1.923, 19.682], [7.271, 5.065, 22.073], [2.019, 6.48, 21.594], [2.02, 2.478, 23.17], [7.271, 10.316, 22.071], [3.77, 3.624, 23.598], [6.125, 2.239, 17.44], [7.296, 7.429, 16.184], [9.532, 8.704, 17.214], [0.45, 7.88, 15.144], [3.991, 4.159, 15.973], [9.044, 2.72, 13.72], [5.945, 4.909, 14.815], [2.046, 5.493, 17.986], [0.259, 7.913, 13.264], [3.99, 2.565, 19.302], [0.785, 8.961, 16.657], [2.291, 0.753, 15.745], [5.034, 0.978, 15.015], [9.199, 5.555, 14.365], [9.415, 1.037, 16.348], [6.218, 0.707, 16.358], [3.704, 7.858, 19.758], [3.592, 10.047, 11.29], [2.499, 3.942, 14.917], [9.738, 3.848, 14.933], [7.207, 4.466, 16.025], [5.438, 9.144, 15.616]]}, "structure_after_r2SCAN": {"cell_angstrom": [10.5, 10.5, 29.0], "elements": "Si O O O O Si Si O O O Si O Si O O Si Si O Si Si O O O O O O O Si O O Si O O O O O O O Si O Si Si O O Si O Si O O O O Si O O O O Si O O O Si O O Si O O Si O O Si Si Si O O O O Hf O O Hf Hf O O O O O Hf O O O O O Hf O O O Hf O O O O O O Hf O O Hf Hf Hf O O O O O Hf O O Hf Hf Hf O O Hf O O Hf O O O O Hf Hf O O Hf O Hf O Hf Hf O Hf Hf O O O O O O O Ti O Ti O Ga Ga O O Ga Ti O O Ti Ga O O", "tags": "1111101001001000110101010100110100111100100110101001001000011110010110111121112112111211121211222122111121221212211111122222212121221122221222221111111111111111111111", "positions_angstrom": [[8.496, 6.129, 13.026], [3.278, 9.773, 14.653], [0.96, 9.312, 12.338], [0.492, 3.634, 12.471], [4.541, 7.432, 12.025], [1.683, 9.349, 6.123], [7.722, 5.703, 10.137], [3.358, 4.165, 8.719], [4.925, 0.256, 5.881], [8.715, 5.75, 11.477], [9.61, 0.079, 6.308], [5.833, 0.377, 8.348], [3.463, 1.156, 11.406], [0.012, 7.313, 9.0], [5.95, 8.423, 5.552], [5.747, 9.278, 8.618], [7.719, 2.801, 10.043], [10.03, 2.763, 16.369], [7.364, 8.308, 6.396], [5.548, 3.119, 12.067], [2.105, 6.207, 7.967], [0.953, 6.309, 12.505], [8.967, 1.576, 6.13], [7.003, 5.911, 13.519], [4.511, 8.769, 7.672], [5.694, 9.042, 10.216], [7.072, 8.589, 7.979], [4.584, 9.181, 6.078], [9.028, 3.01, 10.956], [1.976, 1.264, 12.008], [1.116, 0.447, 8.428], [4.391, 2.026, 12.388], [8.209, 4.13, 6.82], [3.106, 8.949, 5.4], [9.093, 7.643, 13.394], [5.003, 4.592, 11.553], [6.551, 2.253, 11.08], [5.543, 9.584, 12.956], [8.014, 2.541, 7.052], [8.266, 6.064, 8.72], [4.853, 9.951, 14.352], [0.682, 6.831, 7.595], [0.907, 7.991, 6.517], [10.026, 0.936, 11.939], [4.865, 8.974, 11.59], [1.533, 2.036, 8.413], [9.791, 2.506, 12.256], [8.243, 2.182, 8.624], [1.762, 4.918, 10.515], [2.145, 10.183, 7.435], [6.48, 2.259, 6.644], [0.878, 0.193, 11.496], [10.131, 0.107, 7.865], [10.202, 5.732, 6.939], [6.094, 3.443, 13.568], [7.892, 6.78, 6.226], [8.597, 5.654, 7.17], [3.987, 2.076, 7.453], [8.492, 9.428, 5.988], [6.457, 6.578, 10.597], [1.518, 4.837, 12.08], [3.889, 6.361, 9.893], [7.103, 4.253, 9.821], [5.31, 1.259, 7.085], [0.48, 10.253, 5.429], [3.607, 1.838, 9.98], [3.064, 2.584, 8.652], [1.118, 10.411, 9.951], [2.769, 4.604, 13.102], [2.675, 5.5, 9.286], [4.975, 6.157, 11.056], [5.992, 7.56, 16.02], [8.108, 0.412, 15.493], [2.431, 2.848, 17.498], [2.363, 9.122, 21.611], [5.461, 7.652, 17.581], [4.129, 9.179, 18.156], [0.808, 0.073, 15.822], [9.361, 9.122, 21.609], [9.368, 9.235, 18.969], [2.169, 6.793, 19.3], [4.113, 8.796, 23.423], [5.838, 5.038, 17.906], [2.987, 0.31, 17.422], [8.042, 7.661, 19.108], [2.359, 1.15, 21.409], [9.433, 6.996, 15.771], [0.734, 5.22, 19.743], [4.138, 5.274, 19.73], [5.862, 3.871, 21.609], [9.941, 5.828, 17.276], [9.363, 3.874, 21.613], [5.815, 6.515, 19.31], [2.415, 2.176, 14.653], [4.112, 1.103, 23.364], [0.611, 6.355, 23.374], [4.114, 10.235, 21.893], [5.21, 6.419, 15.262], [7.612, 6.354, 23.369], [2.363, 3.874, 21.608], [9.346, 3.848, 18.617], [7.744, 10.411, 19.83], [4.089, -0.01, 19.75], [6.022, 1.184, 19.278], [0.615, 3.544, 23.422], [7.511, 5.244, 19.734], [5.862, 7.65, 22.999], [0.611, 10.237, 21.894], [0.73, 4.037, 17.678], [7.611, 3.544, 23.424], [9.258, 0.628, 17.928], [0.611, 8.798, 23.422], [9.36, 1.15, 21.412], [5.863, 10.278, 17.82], [3.971, 4.147, 17.884], [2.352, 8.225, 17.646], [0.83, 2.529, 19.27], [7.443, 3.836, 17.865], [9.378, 6.109, 19.298], [9.361, 7.65, 23.0], [9.363, 6.402, 21.415], [4.114, 6.354, 23.371], [5.862, 2.399, 22.999], [5.86, 1.149, 21.413], [0.612, 1.104, 23.366], [2.555, 1.455, 19.095], [7.61, 8.795, 23.424], [10.778, 7.698, 19.401], [5.86, 6.397, 21.416], [7.492, 2.523, 19.557], [9.362, 2.399, 22.998], [2.361, 7.651, 23.003], [0.393, -0.037, 19.789], [1.162, 4.47, 15.527], [0.612, 4.989, 21.9], [5.863, 9.121, 21.607], [4.113, 4.988, 21.898], [7.613, 1.103, 23.37], [9.454, 1.83, 19.498], [7.613, 4.986, 21.897], [2.361, 6.402, 21.418], [2.362, 2.399, 22.995], [7.613, 10.237, 21.896], [4.112, 3.545, 23.423], [6.426, 2.169, 17.331], [7.575, 7.372, 16.054], [9.845, 8.618, 17.056], [0.75, 7.764, 15.014], [4.306, 4.085, 15.817], [9.152, 2.565, 13.738], [6.147, 4.802, 14.766], [2.382, 5.419, 17.814], [0.443, 7.85, 13.161], [4.325, 2.5, 19.153], [1.104, 8.866, 16.48], [2.566, 0.698, 15.601], [5.241, 0.927, 14.942], [9.42, 5.435, 14.269], [9.704, 0.955, 16.151], [6.516, 0.633, 16.213], [4.029, 7.791, 19.605], [3.671, 10.044, 11.368], [2.769, 3.88, 14.777], [10.042, 3.753, 14.766], [7.481, 4.356, 15.916], [5.676, 9.086, 15.506]]}, "run_times": ["melt and quench of 2 cells with the learned potential PET-MAD, 64 runs (166 atoms): 3,446 to 5,649 s each on 4 vCPUs (AMD EPYC).", "r²SCAN relaxation, 128 runs (166 atoms): 92 to 744 s each on 16 vCPUs (AMD EPYC, Intel Xeon).", "HSE06 single point, 4 runs (166 atoms): 446 to 1,304 s each on 16 vCPUs (AMD EPYC, Intel Xeon)."]}